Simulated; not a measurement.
{"formula": "Sr2DySbO6", "space_group": "P2_1/c", "property": "phonon spectrum", "method": {"name": "harmonic phonons by finite displacements in r²SCAN", "program": "Our DFT code for the forces and phonopy 4.13 for the interpolation, with our own scripts for the force constants and sums", "known_error": "In our tests of r²SCAN on insulators without moments, the highest optical frequency at Γ, without any longitudinal shift, was typically 1.3% from the measured one (91 crystals) and the entropy at 298 K 1.2% (62), with nine in ten within about 6 and 4%, but one soft polar mode was 30% too low."}, "notes": ["The force constants are from frozen waves at 8 distinct wavevectors, on a superlattice that is at least 11 Å across.", "The LO–TO splitting is from Born charges and ε∞ found by perturbation theory in our DFT code with r²SCAN.", "The sums over the modes are given whether or not the crystal survives to each temperature, and leave out anharmonicity and thermal expansion.", "The sums also lack the part of the 4f electrons that are held in the core.", "An instability between the calculated wavevectors could be missed, as could a weak one to a uniform strain.", "The Debye temperature is that of a Debye spectrum with the same mean frequency, and can lie far from the usual one, which rests on the sound waves.", "The dispersion's lines are in the reciprocal axes of the conventional cell, and run from Γ up to the wave that doubles the primitive cell. A point with * is interpolated, which is least sure for the lowest branches, and can make a real mode imaginary. At ζ = 0 the longitudinal modes have their shift for that direction.", "Wavevectors q are in the reciprocal axes of the conventional cell.", "Our tests of these vibrations against measurement had no crystal with a partly filled 4f shell in the core.", "The values leave out spin–orbit coupling.", "The remaining notes are on the crystal's structure and ground state.", "Dy is calculated as trivalent, with its 4f electrons held in the core, so their moment and levels are left out. Its PAW file is pslibrary's, regenerated with an added f projector that was set by agreement with VASP.", "The gap in r²SCAN is usually too narrow, but the 4f levels that are left out, above all Pr's and Tb's, can really lie inside a wide gap, and make the real one narrower still.", "The ground state's values with spin–orbit coupling are our DFT code's without it, plus the changes that VASP finds in r²SCAN, since our DFT code can't add it with our PAW files that hold 4f electrons in the core."], "caution": "The crystal's structure or ground state is in some doubt; see the notes after the results.", "structure": {"cell": {"a": 5.815, "b": 5.865, "c": 10.07, "beta": 125.04}, "sites": [["Sr", "4e", 0.2583, 0.0329, 0.7505], ["Dy", "2a", 0, 0, 0], ["Sb", "2d", 0.5, 0, 0.5], ["O", "4e", 0.1894, 0.02, 0.2651], ["O", "4e", 0.2683, 0.7007, 0.039], ["O", "4e", 0.3437, 0.2279, 0.0413]], "relaxed_in": "r²SCAN", "starting_structure": "a calculated one from the Materials Project"}, "values": {"has_imaginary_modes": false, "highest_frequency_cm-1": 747, "optical_frequencies_at_gamma_cm-1": [88, 92, 99, 103, 112, 112, 114, 122, 127, 130, 133, 138, 142, 142, 146, 151, 154, 171, 182, 191, 193, 198, 200, 212, 215, 247, 252, 255, 264, 271, 275, 304, 324, 330, 339, 342, 352, 366, 373, 386, 395, 405, 410, 438, 455, 572, 574, 576, 598, 599, 602, 608, 611, 615, 701, 734, 747], "frequencies_at_zone_boundary_cm-1": {"q = (0, 0, 1/2)": [60, 60, 63, 63, 104, 104, 109, 109, 115, 115, 120, 120, 125, 125, 141, 141, 153, 153, 160, 160, 173, 173, 196, 196, 208, 208, 213, 213, 245, 245, 264, 264, 273, 273, 314, 314, 334, 334, 357, 357, 384, 384, 401, 401, 423, 423, 446, 446, 573, 573, 579, 579, 600, 600, 613, 613, 713, 713, 742, 742], "q = (1/2, 0, 0)": [66, 73, 79, 89, 91, 97, 100, 101, 106, 108, 116, 125, 134, 146, 148, 152, 162, 164, 172, 174, 178, 182, 185, 186, 198, 199, 202, 209, 242, 244, 244, 247, 294, 294, 316, 330, 345, 354, 358, 359, 363, 369, 382, 391, 438, 440, 457, 459, 540, 542, 546, 548, 619, 624, 627, 627, 725, 726, 740, 741], "q = (0, 1/2, 1/2)": [70, 70, 86, 86, 93, 93, 101, 101, 102, 102, 125, 125, 144, 144, 166, 166, 167, 167, 179, 179, 181, 181, 187, 187, 196, 196, 200, 200, 241, 241, 264, 264, 288, 288, 321, 321, 355, 355, 367, 367, 372, 372, 385, 385, 428, 428, 442, 442, 543, 543, 550, 550, 622, 622, 630, 630, 725, 725, 741, 741], "q = (1/2, 1/2, 1/2)": [70, 70, 84, 84, 94, 94, 107, 107, 107, 107, 117, 117, 128, 128, 132, 132, 139, 139, 183, 183, 185, 185, 194, 194, 208, 208, 209, 209, 261, 261, 268, 268, 286, 286, 317, 317, 340, 340, 368, 368, 369, 369, 382, 382, 438, 438, 458, 458, 576, 576, 597, 597, 605, 605, 608, 608, 702, 702, 734, 734], "q = (1/2, 0, 1/2)": [78, 78, 79, 79, 95, 95, 99, 99, 112, 112, 121, 121, 131, 131, 147, 147, 157, 157, 171, 171, 179, 179, 182, 182, 203, 203, 206, 206, 245, 245, 265, 265, 280, 280, 325, 325, 345, 345, 356, 356, 366, 366, 388, 388, 441, 441, 458, 458, 542, 542, 580, 580, 604, 604, 623, 623, 723, 723, 737, 737], "q = (1/2, 1/2, 0)": [79, 79, 86, 86, 97, 97, 100, 100, 105, 105, 116, 116, 131, 131, 134, 134, 171, 171, 176, 176, 183, 183, 186, 186, 205, 205, 211, 211, 248, 248, 280, 280, 294, 294, 318, 318, 341, 341, 359, 359, 374, 374, 380, 380, 446, 446, 450, 450, 556, 556, 599, 599, 605, 605, 611, 611, 720, 720, 727, 727], "q = (0, 1/2, 0)": [81, 81, 86, 86, 93, 93, 100, 100, 107, 107, 121, 121, 130, 130, 158, 158, 159, 159, 175, 175, 179, 179, 189, 189, 201, 201, 216, 216, 242, 242, 264, 264, 295, 295, 317, 317, 337, 337, 366, 366, 382, 382, 391, 391, 422, 422, 445, 445, 549, 549, 578, 578, 604, 604, 627, 627, 722, 722, 737, 737]}, "dispersion_cm-1": {"(ζ, 0, 0)": {"ζ = 0": [0, 0, 0, 88, 93, 99, 103, 112, 113, 114, 122, 127, 130, 138, 138, 142, 143, 151, 153, 154, 171, 182, 192, 198, 198, 212, 215, 238, 247, 252, 255, 264, 272, 277, 304, 326, 330, 339, 345, 366, 372, 386, 395, 405, 410, 438, 453, 455, 572, 574, 576, 598, 599, 602, 611, 612, 701, 716, 734, 747], "ζ = 1/4*": [55, 59, 78, 83, 95, 96, 103, 106, 115, 119, 120, 127, 127, 132, 137, 145, 147, 158, 162, 163, 166, 181, 184, 193, 200, 205, 215, 229, 245, 247, 250, 263, 280, 288, 318, 322, 332, 343, 348, 361, 372, 379, 386, 399, 424, 442, 454, 458, 554, 555, 562, 572, 611, 615, 617, 619, 718, 721, 732, 746], "ζ = 1/2": [66, 73, 79, 89, 91, 97, 100, 101, 106, 108, 116, 125, 134, 146, 148, 152, 162, 164, 172, 174, 178, 182, 185, 186, 198, 199, 202, 209, 242, 244, 244, 247, 294, 294, 316, 330, 345, 354, 358, 359, 363, 369, 382, 391, 438, 440, 457, 459, 540, 542, 546, 548, 619, 624, 627, 627, 725, 726, 740, 741]}, "(0, ζ, 0)": {"ζ = 0": [0, 0, 0, 88, 92, 99, 105, 112, 112, 114, 124, 127, 130, 133, 138, 143, 146, 151, 152, 154, 171, 188, 191, 193, 200, 211, 215, 235, 247, 253, 256, 264, 271, 275, 309, 324, 339, 342, 352, 366, 373, 385, 395, 405, 410, 426, 438, 459, 572, 574, 576, 598, 600, 608, 610, 615, 701, 714, 734, 747], "ζ = 1/4*": [47, 51, 76, 87, 95, 99, 103, 107, 114, 116, 119, 127, 127, 131, 133, 142, 154, 157, 164, 170, 172, 186, 189, 193, 201, 205, 214, 231, 243, 251, 257, 271, 274, 290, 311, 320, 338, 343, 355, 368, 376, 379, 399, 405, 405, 428, 441, 453, 560, 561, 573, 590, 601, 607, 620, 623, 715, 716, 730, 747], "ζ = 1/2": [81, 81, 86, 86, 93, 93, 100, 100, 107, 107, 121, 121, 130, 130, 158, 158, 159, 159, 175, 175, 179, 179, 189, 189, 201, 201, 216, 216, 242, 242, 264, 264, 295, 295, 317, 317, 337, 337, 366, 366, 382, 382, 391, 391, 422, 422, 445, 445, 549, 549, 578, 578, 604, 604, 627, 627, 722, 722, 737, 737]}, "(0, 0, ζ)": {"ζ = 0": [0, 0, 0, 88, 92, 99, 103, 112, 114, 116, 122, 127, 130, 138, 142, 143, 146, 147, 151, 154, 171, 182, 191, 198, 200, 212, 215, 239, 247, 252, 255, 264, 272, 279, 304, 325, 330, 339, 352, 366, 372, 386, 395, 405, 410, 438, 441, 455, 572, 574, 576, 599, 599, 602, 611, 615, 701, 715, 734, 747], "ζ = 1/4*": [33, 34, 63, 81, 83, 103, 104, 108, 112, 118, 123, 125, 131, 138, 143, 144, 144, 151, 152, 160, 167, 184, 189, 198, 201, 211, 214, 230, 245, 250, 257, 265, 270, 278, 307, 322, 331, 337, 353, 362, 376, 390, 394, 407, 411, 434, 442, 452, 572, 574, 576, 591, 599, 601, 611, 614, 707, 715, 736, 746], "ζ = 1/2": [60, 60, 63, 63, 104, 104, 109, 109, 115, 115, 120, 120, 125, 125, 141, 141, 153, 153, 160, 160, 173, 173, 196, 196, 208, 208, 213, 213, 245, 245, 264, 264, 273, 273, 314, 314, 334, 334, 357, 357, 384, 384, 401, 401, 423, 423, 446, 446, 573, 573, 579, 579, 600, 600, 613, 613, 713, 713, 742, 742]}}, "density_of_states": {"bin_width_cm-1": 40, "percent_of_modes": [0, 4, 14, 11, 12, 6, 7, 5, 6, 8, 3, 4, 0, 3, 4, 7, 0, 2, 5]}, "mean_frequency_cm-1": 308, "mean_frequency_by_element_cm-1": {"Sr": 130, "Dy": 153, "Sb": 250, "O": 403}, "debye_temperature_of_the_mean_frequency_K": 591, "widest_gap_cm-1": 79, "branch_groups": [{"branches": 48, "range_cm-1": [0, 461], "kinetic_energy_percent": {"O": 51, "Sr": 25, "Dy": 12, "Sb": 12}}, {"branches": 8, "range_cm-1": [540, 630], "kinetic_energy_percent": {"O": 97}}, {"branches": 4, "range_cm-1": [701, 747], "kinetic_energy_percent": {"O": 97}}], "zero_point_energy_meV_per_atom": 57.3, "vibrational_free_energy_meV_per_atom": {"50 K": 57, "100 K": 55, "200 K": 43, "298 K": 23, "600 K": -76, "1000 K": -264}, "vibrational_entropy_J_per_K_mol_atoms": {"50 K": 1.7, "100 K": 6.5, "200 K": 15.8, "298 K": 23.2, "600 K": 38.7, "1000 K": 50.9}, "isochoric_heat_capacity_J_per_K_mol_atoms": {"50 K": 4.1, "100 K": 10.0, "200 K": 16.8, "298 K": 20.2, "600 K": 23.5, "1000 K": 24.4}, "isochoric_specific_heat_at_298_K_J_per_g_K": 0.363, "mean_on_site_force_constant_N_per_m": {"Sr": 105, "Dy": 278, "Sb": 592, "O": 186}, "rms_displacement_along_one_axis_at_298_K_Å": {"Sr": 0.086, "Dy": 0.06, "Sb": 0.052, "O": 0.089}, "rms_displacement_along_one_axis_at_0_K_Å": {"Sr": 0.041, "Dy": 0.029, "Sb": 0.028, "O": 0.059}, "rms_displacement_by_axis_at_298_K_Å": {"Sr": {"a": 0.084, "b": 0.087, "c": 0.085}, "Dy": {"a": 0.06, "b": 0.06, "c": 0.061}, "Sb": {"a": 0.052, "b": 0.052, "c": 0.051}, "O": {"a": 0.087, "b": 0.091, "c": 0.089}}}, "ground_state": {"method": "r²SCAN", "program": "our DFT code", "energy_above_hull_meV_per_atom": 0, "magnetic_order_without_4f_moments": "none"}, "notes_on_the_results": {"notes": ["The optical frequencies at Γ are without the shift of the longitudinal modes, which takes none above the highest.", "The zone's boundary is listed only where a wave doubles the cell. The softest mode there has 34% of its kinetic energy on Sr, 33% on Dy, 17% on Sb and 16% on O, and moves the atoms mostly along a.", "The remaining notes are on the crystal's structure and ground state.", "Learned potentials relaxed some other structures of this formula and put them higher, and DFT didn't calculate them, so one may still be lower."]}, "run_times": {"this_property": ["Our DFT code, r²SCAN single point, 37 runs (20 atoms, 32 k-points): 10 to 13 s each on 4 vCPUs (AMD EPYC), summing to 7.4 min.", "Our DFT code, r²SCAN single point, 108 runs (40 atoms, 16 k-points): 7 to 53 s each on 16 vCPUs, summing to 21 min.", "Our DFT code, r²SCAN DFPT permittivity and Born charges with their ground state (20 atoms, 36 k-points, 144-point k-mesh for the field's response in a reduced basis): 99 s on 16 vCPUs (AMD EPYC).", "phonopy, phonon spectrum and thermal properties from given force constants (20 atoms): 7 s on 4 vCPUs (AMD EPYC).", "phonopy, phonon density of states from given force constants (20 atoms): 3 s on 4 vCPUs (AMD EPYC).", "phonopy, phonon dispersion from given force constants (20 atoms): 2 s on 4 vCPUs (AMD EPYC).", "Together these used 6.6 vCPU-hours."]}}